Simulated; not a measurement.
{"film": "Ru", "face": "Ru(0001)", "precursor": "Ru(C6H6)(tmm)", "co_reactants": ["N2H4"], "abbreviations": {"tmm": "trimethylenemethane, C4H6", "C6H6": "benzene, C6H6"}, "about": "A calculated cycle of thermal atomic layer deposition (ALD), in growth on one face of the film itself, so it says nothing of nucleation on another material. Its values are calculated, and use a measurement only where they say so. The precursor and the process may never have been tried, and volatility wasn't calculated. * marks an adsorbed species, (g) a gas and (s) a solid. Formulas show which atoms are joined, and no multiple bonds.", "caveat": "In rev-vdW-DF2's tests of this slab with Cl, CO and an adatom, a finer k-mesh than the energies' moved an energy of adsorption by up to 0.01 eV (0.5%), a wider cell (where the site was the same) by 0.01 eV (0.6%), and more held layers by 0.07 eV (3.3%), where the percentages are of those energies' mean size.", "series": ["Thermal ALD on Ru(0001) with N2H4, in which the metal's precursor changes", "Thermal ALD on Ru(0001) from Ru(C6H6)(tmm), in which the co-reactant changes", "Thermal ALD from Ru(C6H6)(tmm) and N2H4, in which the film or its face changes"], "conditions": "Ru(C6H6)(tmm) at 10 Pa for 2 s, then N2H4 at 100 Pa for 10 s, each followed by 5 s in vacuum.", "method": {"slab": "The slab was cut from the crystal at rev-vdW-DF2's lattice (a = 2.711, c = 4.276 Å), and is 6.4 Å thick, with its lowest 50% of atoms held.", "dft": "Plane-wave PAW DFT in our DFT code. Each adsorbed fragment and each step was calculated alone on a slab about 11 to 14 Å wide. Learned potentials proposed poses and paths, and rev-vdW-DF2 gave the structures and the adsorbates' harmonic vibrations. r²SCAN+rVV10, optB88-vdW and RPBE are single points on those. optB88-vdW is close kin to rev-vdW-DF2, so their agreement shows little. RPBE has no dispersion, and can leave a molecule unbound on those structures, which acts as a false barrier to its landing, so its kinetics means little for bulky precursors.", "network": "The steps were listed by rule: the loss of each ligand, the scissions of small fragments, chosen transfers of H and of ligands, and the ways to volatile products. A step outside that list may be faster. A metal complex or silane that any of our cycles doses is taken only in the pose in which it lands, even where a step makes it on the face. Some have a form that is lower by 0.2 to about 2 eV, so such a step can be far too slow. A larger ligand breaks down only by the one or two routes that a rough search with the learned potential PET-MAD found easiest, and takes H in one order. That choice matters: for one Ru precursor, adding other cycles' carbon fragments cut the growth 7 to 600 times, and the precursor's own deposition thousands of times.", "rates": "Harmonic transition-state theory, on the adsorbates' own modes less a saddle's lowest, with those under 50 cm⁻¹ raised to that, and ideal gases with their full entropy. There's no tunnelling, and equivalent paths count once. Diffusion and a molecule's landing in its adsorbed state are assumed to have no barrier. An atom joins or leaves a solid, with no barrier, as a bare adatom. On a flat face a lone one usually lies well above the solid, so the last ligand may leave more easily at a real step or island. A metal atom can also do so with one of the face's O, as at a kink, and in a further run with one halogen. Either can give etching, which may or may not be real. Where DFT's layers of a compound film's own elements, or of Al or Zn, gather into islands, atoms also pass straight between those and the solids, which can speed etching as well as growth, though a step's values are a lone adatom's. Other atoms first have to leave theirs.", "simulation": "Our own mean-field rate equations, with 15 sites a nm² and nothing fitted to measurements, ran from the clean face for up to 100 cycles. Residues can go on building up for thousands, so even a growth that isn't marked as still changing may later fall, or stop. By-products never return, one with a metal, Si or B but no C or H leaves no faster than its vapour pressure in that functional allows (where it isn't also a reactant, and the calculated solids and 100 Pa of O2 can make it up; RPBE's is often many powers of ten above the others', and can give false etching), and the face keeps its structure. In a cycle, residues stay on top and block the face, and a solid that their chemical potentials favour is only noted. The precursor was also run by itself, on the steps that all its cycles on this face share, and once more with its metal's carbides, nitrides, oxides and phosphides free to grow and one atomic layer of the film within reach. Any carbon of its own can also become graphite, with no barrier, in a third such run, and in no other. In those three its own O, and its N except on a nitride, are crowded as its other fragments are. No other solid has a surface of its own, so the model can miss the growth of an oxide that ends a real window. The cycles ended sooner only where they repeated exactly, or were very slow to integrate. Any others are marked as still changing if their deposit varied by over 5% plus 0.005 atoms a nm² in the last 30, unless they swing. A swing's mean can depend on the time steps. Bare foreign adatoms that are under 1e-20 a site name no solid, unless the face also holds islands of them, or bare carbon chains.", "crowding": "A fragment's binding weakens as in DFT's layers of it, or of one with the same two or more atoms other than H, and steeply beyond the densest, which a small cell can make too sharp for a large ligand. Any other, and NH3, is raised by the layer's spreading pressure times its van der Waals footprint, and if it's volatile by at most its binding. Any attraction in DFT's layers is left out, unless single atoms gather into islands. A gas with a calculated vapour pressure counts as volatile above 1e-4 Pa, a sharp switch that can itself start or stop the growth. Only this cycle's own layers lend their curves, so another cycle on this face may crowd the same fragment differently. A molecule that may lie on top of the layer takes almost no room, so one that evaporates slowly can pile up past a layer. A metal complex's saddle is raised as its reactants are, and any other by the mean of its two sides. There are no hydrogen bonds between unlike species, so NH3 and H2O are hindered too much. In 5678 of our rev-vdW-DF2 calculations of a fragment or a saddle in a layer of another, made after this rule was chosen, the mean rise was 0.52 eV, and 0.80 eV by this rule, whose mean error was 0.50 eV (77% of the rises' mean size). 40% of those layers were of O, CO, Cl or F, and 75% on pure metals. A full layer can jam, since a step's products need their whole size in it, which can give a false lack of growth. Growth can be very sensitive to those sizes: making one residue 7% smaller cut one cycle's a hundredfold, and giving fragments that differ only in H their own sizes, in place of one, moved some onsets by over 200 K, in several functionals alike. The model also assumes that H crowds only H, that bare metal atoms crowd only each other, that a co-reactant's own O, N, halogen, Si, B, Al or Zn species crowd only each other (but for O beside a halide or oxide precursor), and that all the rest crowd each other. In DFT's layers those groups do crowd each other. The assumption stands in for a real layer's defects and for reactions on top of it, so the groups' amounts can add up to more than a real face holds. One further run has a single group. Where a layer was calculated in two cells, and its lone fragment binds more strongly in the wider one than in the narrower, that gain is left out, as is any smaller repulsion."}, "checks_against_measurements": ["This model missed our pass mark against published processes (70% of each outcome right, and temperatures within 50 K, better than guessing their median and 75% in order). So did an earlier version, whose cases guided its changes. It ran at its own doses, on flat faces, and is fitted to no case, but wasn't built blind to any. Growth counted, self-limited or not, at any temperature that the paper tried, unless one foreign solid stayed favoured. The figures are rev-vdW-DF2's. Its new cases are too few for a pass. Of 6 processes that grew the metal, it grew it in 3, but all of those are just old cases with one more dose. In 6 that grew an oxide or a nitride, it grew no metal, but nothing else either. For 7 precursors, its temperatures of decomposition were a mean 219 K from the published ones (42% of the absolute temperature; +162 K with its sign), or 120 K (23%; +40 K) if their carbon can become graphite, against 85 K for guessing their median. Many of the published ones are only upper bounds, and one is disputed. On the old cases, which are no test of the changes, it grew the metal in 19 of the 24 that did (RPBE in 4, and rev-vdW-DF2 in 2 if every adsorbate crowds every other), and wrongly in 3 of the 11 that didn't. It was off by 78 K (16%; +58 K) in 18 lowest reported temperatures of growth, against 47 K for guessing, and by 267 K (50%; +255 K) in 8 of decomposition, or 126 K (24%; +37 K) with graphite, against 86 K. Temperatures outside 50 to 650 °C count as those ends, and without graphite 9 of the 15 precursors didn't decompose below 650 °C. Most of the processes that grew the metal burn the ligands of Ru, Rh or Ir, and none confirms the model's growth from a chloride, or of a silicide or an aluminide.", "Against the tabulated enthalpies of 26 whole reactions of 12 precursors (halides, carbonyls and RuO₄), for each molecule of precursor, the mean absolute error was 1.57 eV (47% of the mean size) in rev-vdW-DF2, 1.59 (47%) in r²SCAN+rVV10, 1.94 (57%) in optB88-vdW and 1.76 (52%) in RPBE. Every one was too far uphill in every method, so the methods' spread doesn't show this error. VASP repeated three of them in all but RPBE, and was a further 0.05 to 0.36 eV uphill (2% to 13% of the error). In rev-vdW-DF2, 93 differences between them of over 0.3 eV (5.1 on average) were 15% off, and 95% had the right sign. So rev-vdW-DF2 missed our pass mark (0.5 eV and 15%). For 3 that burn two precursors' ligands, the mean absolute error was 5.53 eV (8.9% of the mean size) in rev-vdW-DF2, 4.46 (7.1%) in r²SCAN+rVV10, 5.67 (9.1%) in optB88-vdW and 4.88 (7.8%) in RPBE. So rev-vdW-DF2 missed our pass mark (the same).", "Against 15 barriers of small molecules on Ru, Rh, Ir and NiAl, derived from measurements (three are those of functionals that match molecular beams, one of them RPBE), the mean absolute error was 0.41 eV (46% of the mean size) in rev-vdW-DF2, 0.50 (55%) in r²SCAN+rVV10, 0.35 (39%) in optB88-vdW and 0.16 (18%) in RPBE. On average rev-vdW-DF2 put the 7 from the gas 0.56 eV (77%) too low, the 5 splittings on the surface 0.29 eV (31%) too low and the 3 recombinations 0.28 eV (22%) too high. In rev-vdW-DF2, 29 differences between them of over 0.2 eV (0.87 on average) were 58% off, and 86% had the right sign. So rev-vdW-DF2 missed our pass mark (0.2 eV and 25%, with differences under 50% off and 85% right in sign). RPBE met it. Trends between faces are barely tested. No measured case had a halogen, a precursor or a large ligand, or was on Mo or a silicide.", "Against 9 binding energies of H, O and small molecules on Ru, Rh and Ir, derived from measurements, the mean absolute error was 0.33 eV (29% of the mean size) in rev-vdW-DF2, 0.49 (43%) in r²SCAN+rVV10, 0.33 (29%) in optB88-vdW and 0.29 (25%) in RPBE. In rev-vdW-DF2, all of them were too strong. RPBE's error is mostly that of NH₃ and two alkanes, which it binds too weakly or not at all. In rev-vdW-DF2, 7 differences between them of over 0.2 eV (0.61 on average) were 25% off, and 100% had the right sign. So rev-vdW-DF2 missed our pass mark (0.2 eV and 25%, with differences under 50% off and 85% right in sign). Trends between faces are barely tested. No measured case had a halogen, a precursor or a large ligand, or was on Mo or a compound."], "this_network": {"fragments": 79, "steps": {"with a saddle": 101, "with an estimated top": 2}, "layers": 13}, "how_steps_are_given": "Each functional's list is the reaction energy and the barrier (electronic, in eV), and log10 of the rate constant per second at 200, 300 and 400 °C. All are for the bare face, and count from reactants that lie apart, so crowding changes them. A rate is the constant times each reactant's coverage, and a landing's is for one site at its dose's pressure. The bonds and the prefactor are rev-vdW-DF2's, and the prefactor goes with the electronic barrier at 300 °C. The lists of fastest steps rank only scissions, chosen transfers and desorption, and not additions or most other reverse steps, which may be faster.", "cycle": {"simulation": "rev-vdW-DF2's at 375 °C", "outcome": "self-limited growth", "its last cycle's balance for each Ru atom, to two figures, without traces but with side reactions, which an endless supply of gas can make huge": "Ru(C6H6)(tmm)(g) + 24 N2H4(g) → Ru(s) + 0.92 C6H6(g) + 2.2 NHNH(g) + 4.5 HCN(g) + 47 H2(g) + 20 N2(g)", "route": "One closed route along that cycle's net flows, for one unit of Ru. Others run beside it, so its net reaction needn't be the balance.", "net": {"reaction": "Ru(C6H6)(tmm)(g) + 2 N2H4(g) → Ru(s) + C6H6(g) + 4 HCN(g) + 5 H2(g)", "electronic energy, and free energy at 200, 300 and 400 °C with each gas at 1 bar, in eV": {"rev-vdW-DF2": [3.16, -2.83, -3.8, -4.79], "r²SCAN+rVV10": [3.89, -2.1, -3.07, -4.06], "optB88-vdW": [2.69, -3.3, -4.27, -5.25], "RPBE": [2.38, -3.61, -4.58, -5.57]}, "agreement": "The functionals agree on the sign at 300 °C, where they differ by up to 1.51 eV, or 38% of its mean size.", "by_other_methods": {"about": "Enthalpy at 298 K, partly from measurement. The gases and the solid's free atoms are in each method, in Gaussians, with rev-vdW-DF2's vibrations. The atoms condense by their elements' measured enthalpies of sublimation (CRC Handbook, 2000), and a compound forms from its elements in rev-vdW-DF2. It has no spin–orbit coupling, whose lowering of a heavy atom would put deposition further downhill. No rate or simulation uses it. Against the tabulated enthalpies of 12 reductions of gaseous halides and oxides by H₂, the mean absolute error was 0.46 eV (20% of the mean size) in ωB97M-V, 0.55 (23%) in ωB97M(2) and 0.35 (15%) in CCSD(T). So ωB97M-V missed our pass mark (0.5 eV and 15%). On the 26 reactions by which the slabs' methods were checked, the mean absolute error was 0.72 eV (21% of the mean size) in ωB97M-V, 0.85 (25%) in ωB97M(2) and 0.32 (9.4%) in CCSD(T). On the 3 that burn ligands, the mean absolute error was 1.68 eV (2.7% of the mean size) in ωB97M-V, 1.68 (2.7%) in ωB97M(2) and 0.32 (2.1%) in CCSD(T) (on the 1 that gave a value). No scored case had Rh or Ir.", "enthalpy_at_25_°C_eV": {"CCSD(T)": 1.37, "ωB97M-V": 1.35, "ωB97M(2)": 1.92}}}, "doses": [{"dose": "Ru(C6H6)(tmm)", "sum": "Ru(C6H6)(tmm)(g) → Ru(s) + C6H6(g) + 4/3 CCHC* + 7/3 H2(g)", "steps": [{"step": "Ru(C6H6)(tmm)(g) → Ru(C6H6)(tmm)*", "rev-vdW-DF2": [-1.74, 0.0, 3.7, 3.7, 3.6], "r²SCAN+rVV10": [-2.09, 0.0, 3.7, 3.7, 3.6], "optB88-vdW": [-1.64, 0.0, 3.7, 3.7, 3.6], "RPBE": [0.19, 0.19, -2.0, -1.5, -1.1]}, {"step": "Ru(C6H6)(tmm)* → Ru(CH2C(CH)CH2)(C6H6)* + H*", "rev-vdW-DF2": [-2.59, 0.62, 7.4, 8.3, 8.9], "r²SCAN+rVV10": [-2.74, 0.66, 7.0, 7.9, 8.6], "optB88-vdW": [-2.54, 0.66, 7.0, 7.9, 8.6], "RPBE": [-2.11, 0.4, 9.7, 10.2, 10.5], "bonds_at_the_saddle": "C–H 1.51 Å", "log10_prefactor": 13.7}, {"step": "Ru(CH2C(CH)CH2)(C6H6)* → Ru(C6H6)* + CH2C(CH)CH2*", "rev-vdW-DF2": [0.04, 0.33, 9.6, 10.2, 10.6], "r²SCAN+rVV10": [-0.04, 0.32, 9.6, 10.2, 10.6], "optB88-vdW": [0.05, 0.33, 9.6, 10.2, 10.6], "RPBE": [-0.12, 0.29, 10.0, 10.5, 10.9], "bonds_at_the_saddle": "Ru–C 2.75 Å", "log10_prefactor": 13.1}, {"step": "Ru(C6H6)* → Ru* + C6H6*", "note": "Its top is the highest of several saddles.", "rev-vdW-DF2": [-0.42, 0.63, 5.4, 6.4, 7.1], "r²SCAN+rVV10": [-0.5, 0.64, 5.3, 6.4, 7.1], "optB88-vdW": [-0.25, 0.75, 4.1, 5.3, 6.2], "RPBE": [0.34, 1.38, -2.7, -0.2, 1.5], "bonds_at_the_saddle": "Ru–C 2.63 Å", "log10_prefactor": 11.9}, {"step": "C6H6* → C6H6(g)", "rev-vdW-DF2": [2.45, 2.45, -9.6, -5.1, -1.9], "r²SCAN+rVV10": [2.83, 2.83, -13.7, -8.5, -4.8], "optB88-vdW": [2.2, 2.2, -7.0, -2.9, -0.1], "RPBE": [0.64, 0.64, 9.6, 10.8, 11.6], "log10_prefactor": 16.4}, {"step": "CH2C(CH)CH2* → CH2C(C)CH2* + H*", "rev-vdW-DF2": [-0.33, 0.27, 11.1, 11.5, 11.8], "r²SCAN+rVV10": [-0.38, 0.26, 11.2, 11.6, 11.8], "optB88-vdW": [-0.29, 0.3, 10.7, 11.2, 11.5], "RPBE": [-0.29, 0.3, 10.7, 11.2, 11.5], "bonds_at_the_saddle": "C–H 1.59 Å", "log10_prefactor": 13.8}, {"step": "CH2C(C)CH2* → CH2C(C)CH* + H*", "rev-vdW-DF2": [0.1, 0.64, 7.6, 8.6, 9.3], "r²SCAN+rVV10": [0.06, 0.63, 7.7, 8.7, 9.4], "optB88-vdW": [0.21, 0.74, 6.5, 7.7, 8.5], "RPBE": [0.19, 0.72, 6.8, 7.9, 8.7], "bonds_at_the_saddle": "C–H 1.65 Å", "log10_prefactor": 14.2}, {"step": "CH2C(C)CH* → CH2CC* + CH*", "times": "1/3", "rev-vdW-DF2": [-0.5, 0.8, 5.6, 7.0, 8.0], "r²SCAN+rVV10": [-0.6, 0.85, 5.0, 6.5, 7.6], "optB88-vdW": [-0.48, 0.77, 5.9, 7.2, 8.2], "RPBE": [-0.49, 0.66, 7.0, 8.2, 9.0], "bonds_at_the_saddle": "C–C 1.87 Å", "log10_prefactor": 14.0}, {"step": "CH2C(C)CH* → CH2C(C)C* + H*", "times": "2/3", "rev-vdW-DF2": [0.2, 0.74, 6.7, 7.8, 8.6], "r²SCAN+rVV10": [0.14, 0.72, 6.9, 8.0, 8.8], "optB88-vdW": [0.31, 0.85, 5.5, 6.8, 7.8], "RPBE": [0.33, 0.88, 5.2, 6.6, 7.6], "bonds_at_the_saddle": "C–H 1.65 Å", "log10_prefactor": 14.3}, {"step": "CH2C(C)C* → CH2CC* + C*", "times": "2/3", "rev-vdW-DF2": [-0.64, 0.5, 8.3, 9.3, 9.9], "r²SCAN+rVV10": [-0.77, 0.55, 7.8, 8.8, 9.5], "optB88-vdW": [-0.68, 0.42, 9.2, 10.0, 10.5], "RPBE": [-0.7, 0.29, 10.6, 11.1, 11.5], "bonds_at_the_saddle": "C–C 1.89 Å", "log10_prefactor": 13.7}, {"step": "CH2CC* → CH2C* + C*", "rev-vdW-DF2": [-0.57, 1.02, 2.2, 4.1, 5.4], "r²SCAN+rVV10": [-0.69, 1.01, 2.3, 4.1, 5.4], "optB88-vdW": [-0.57, 1.03, 2.1, 4.0, 5.3], "RPBE": [-0.53, 1.03, 2.1, 4.0, 5.3], "bonds_at_the_saddle": "C–C 2.02 Å", "log10_prefactor": 13.1}, {"step": "CH2C* → CHC* + H*", "rev-vdW-DF2": [-0.1, 0.81, 6.2, 7.5, 8.4], "r²SCAN+rVV10": [-0.18, 0.77, 6.6, 7.8, 8.7], "optB88-vdW": [0.03, 0.94, 4.8, 6.3, 7.4], "RPBE": [0.05, 0.93, 4.9, 6.4, 7.4], "bonds_at_the_saddle": "C–H 1.48 Å", "log10_prefactor": 14.6}, {"step": "CH* + C* → CHC*", "times": "1/3", "rev-vdW-DF2": [0.3, 1.35, -1.4, 1.1, 2.9], "r²SCAN+rVV10": [0.41, 1.48, -2.8, 0.0, 1.9], "optB88-vdW": [0.32, 1.36, -1.5, 1.1, 2.8], "RPBE": [0.26, 1.31, -0.9, 1.5, 3.2], "bonds_at_the_saddle": "C–C 2.12 Å", "log10_prefactor": 13.0}, {"step": "CHC* + C* → CCHC*", "times": "4/3", "rev-vdW-DF2": [0.33, 1.23, 0.0, 2.3, 3.9], "r²SCAN+rVV10": [0.47, 1.34, -1.1, 1.4, 3.1], "optB88-vdW": [0.3, 1.25, -0.1, 2.2, 3.8], "RPBE": [0.27, 1.23, 0.1, 2.3, 3.9], "bonds_at_the_saddle": "C–C 1.90 Å", "log10_prefactor": 13.1}, {"step": "2 H* → H2*, with no saddle by assumption", "times": "7/3", "note": "Many starts of H2* fell apart as they relaxed on the learned potential PET-MAD, so the simulation lets it split and rejoin with no saddle, beside any path that has one. DFT didn't test that.", "reaction_energy_eV": {"rev-vdW-DF2": 0.71, "r²SCAN+rVV10": 0.77, "optB88-vdW": 0.67, "RPBE": 0.66}}, {"step": "H2* → H2(g)", "times": "7/3", "rev-vdW-DF2": [0.52, 0.52, 9.1, 9.9, 10.5], "r²SCAN+rVV10": [0.69, 0.69, 7.3, 8.5, 9.3], "optB88-vdW": [0.44, 0.44, 9.9, 10.6, 11.1], "RPBE": [0.28, 0.28, 11.6, 12.0, 12.3], "log10_prefactor": 14.5}, {"step": "Ru* → Ru(s)", "reaction_energy_eV": {"rev-vdW-DF2": -1.34, "r²SCAN+rVV10": -1.37, "optB88-vdW": -1.26, "RPBE": -1.24}}]}, {"dose": "N2H4", "sum": "2 N2H4(g) + 4/3 CCHC* → 4 HCN(g) + 8/3 H2(g)", "steps": [{"step": "N2H4(g) → N2H4*", "times": "2", "rev-vdW-DF2": [-1.74, 0.0, 5.2, 5.1, 5.1], "r²SCAN+rVV10": [-1.91, 0.0, 5.2, 5.1, 5.1], "optB88-vdW": [-1.68, 0.0, 5.2, 5.1, 5.1], "RPBE": [-0.78, 0.0, 5.2, 5.1, 5.1]}, {"step": "CCHC* → CHC* + C*", "times": "4/3", "rev-vdW-DF2": [-0.33, 0.91, 4.3, 5.9, 7.1], "r²SCAN+rVV10": [-0.47, 0.86, 4.7, 6.3, 7.4], "optB88-vdW": [-0.3, 0.95, 3.9, 5.6, 6.8], "RPBE": [-0.27, 0.96, 3.7, 5.5, 6.7], "bonds_at_the_saddle": "C–C 1.90 Å", "log10_prefactor": 13.9}, {"step": "N2H4* → 2 NH2*", "times": "2", "rev-vdW-DF2": [-1.65, 0.31, 10.5, 11.0, 11.3], "r²SCAN+rVV10": [-1.76, 0.4, 9.5, 10.2, 10.6], "optB88-vdW": [-1.67, 0.26, 11.0, 11.4, 11.7], "RPBE": [-1.59, 0.29, 10.7, 11.1, 11.4], "bonds_at_the_saddle": "N–N 1.89 Å", "log10_prefactor": 13.7}, {"step": "CHC* → CH* + C*", "times": "4/3", "rev-vdW-DF2": [-0.3, 1.04, 2.1, 3.9, 5.3], "r²SCAN+rVV10": [-0.41, 1.07, 1.8, 3.7, 5.1], "optB88-vdW": [-0.32, 1.03, 2.2, 4.0, 5.4], "RPBE": [-0.26, 1.05, 2.0, 3.9, 5.2], "bonds_at_the_saddle": "C–C 2.12 Å", "log10_prefactor": 13.1}, {"step": "NH2* → NH* + H*", "times": "4", "rev-vdW-DF2": [-0.68, 0.69, 7.2, 8.2, 9.0], "r²SCAN+rVV10": [-0.77, 0.69, 7.2, 8.2, 9.0], "optB88-vdW": [-0.62, 0.75, 6.6, 7.7, 8.5], "RPBE": [-0.55, 0.79, 6.1, 7.3, 8.2], "bonds_at_the_saddle": "N–H 1.36 Å", "log10_prefactor": 14.3}, {"step": "CH* → C* + H*", "times": "4/3", "rev-vdW-DF2": [0.05, 0.84, 5.2, 6.6, 7.6], "r²SCAN+rVV10": [-0.04, 0.82, 5.4, 6.8, 7.8], "optB88-vdW": [0.11, 0.9, 4.6, 6.1, 7.2], "RPBE": [0.12, 0.9, 4.7, 6.2, 7.2], "bonds_at_the_saddle": "C–H 1.62 Å", "log10_prefactor": 14.1}, {"step": "NH* → H* + N*", "times": "4", "rev-vdW-DF2": [-0.18, 1.07, 3.3, 5.1, 6.3], "r²SCAN+rVV10": [-0.25, 1.1, 3.0, 4.8, 6.1], "optB88-vdW": [-0.13, 1.12, 2.9, 4.7, 6.0], "RPBE": [-0.15, 1.09, 3.2, 5.0, 6.2], "bonds_at_the_saddle": "N–H 1.44 Å", "log10_prefactor": 14.5}, {"step": "C* + N* → CN*", "times": "4", "rev-vdW-DF2": [0.95, 2.32, -10.8, -6.6, -3.6], "r²SCAN+rVV10": [1.06, 2.52, -13.0, -8.4, -5.1], "optB88-vdW": [0.9, 2.32, -10.9, -6.6, -3.6], "RPBE": [0.79, 2.24, -10.0, -5.8, -2.9], "bonds_at_the_saddle": "C–N 1.90 Å", "log10_prefactor": 13.8}, {"step": "CN* + H* → HCN*", "times": "4", "rev-vdW-DF2": [0.1, 0.85, 4.3, 5.9, 7.0], "r²SCAN+rVV10": [0.2, 0.9, 3.7, 5.4, 6.6], "optB88-vdW": [0.11, 0.86, 4.2, 5.8, 6.9], "RPBE": [0.16, 0.84, 4.4, 6.0, 7.1], "bonds_at_the_saddle": "C–H 1.47 Å", "log10_prefactor": 13.4}, {"step": "HCN* → HCN(g)", "times": "4", "rev-vdW-DF2": [2.05, 2.05, -4.6, -0.9, 1.7], "r²SCAN+rVV10": [2.3, 2.3, -7.3, -3.1, -0.2], "optB88-vdW": [1.86, 1.86, -2.7, 0.7, 3.1], "RPBE": [1.21, 1.21, 4.3, 6.4, 8.0], "log10_prefactor": 17.1}, {"step": "2 H* → H2*, with no saddle by assumption", "times": "8/3", "values": "as above"}, {"step": "H2* → H2(g)", "times": "8/3", "values": "as above"}]}]}, "competing_reactions": {"fastest_steps_of_each_reactant_and_ligand": {"Ru(C6H6)(tmm)*": [{"step": "Ru(C6H6)(tmm)* → Ru(CH2C(CH)CH2)(C6H6)* + H*", "values": "as above"}, {"step": "Ru(C6H6)(tmm)* → Ru(cyclo[CCHCHCHCHCH])(tmm)* + H*", "rev-vdW-DF2": [-3.18, 0.7, 6.6, 7.6, 8.3], "r²SCAN+rVV10": [-3.56, 0.69, 6.6, 7.7, 8.4], "optB88-vdW": [-2.86, 0.78, 5.7, 6.9, 7.7], "RPBE": [-1.95, 0.75, 6.0, 7.2, 8.0], "bonds_at_the_saddle": "C–H 1.60 Å", "log10_prefactor": 13.7}, {"step": "Ru(C6H6)(tmm)* → Ru(tmm)* + C6H6*", "note": "Its top isn't a converged saddle, but is held where a learned potential's was.", "rev-vdW-DF2": [-2.85, -0.3, 1.8, 3.3], "r²SCAN+rVV10": [-3.17, 1.17, 0.1, 2.2, 3.6], "optB88-vdW": [-2.63, 1.16, 0.2, 2.2, 3.6], "RPBE": [-1.77, 1.18, 0.0, 2.0, 3.5], "log10_prefactor": 12.4}, {"step": "Ru(C6H6)(tmm)* → Ru(C6H6)(tmm)(g)", "rev-vdW-DF2": [1.74, 1.74, -1.8, 1.4, 3.5], "r²SCAN+rVV10": [2.09, 2.09, -5.6, -1.8, 0.9], "optB88-vdW": [1.64, 1.64, -0.8, 2.2, 4.3], "RPBE": [-0.19, 0.0, 13.0, 13.1, 13.1], "log10_prefactor": 16.6}], "N2H4*": [{"step": "N2H4* → 2 NH2*", "values": "as above"}, {"step": "N2H4* → NH2NH* + H*", "rev-vdW-DF2": [-0.74, 0.86, 6.3, 7.6, 8.4], "r²SCAN+rVV10": [-0.81, 0.93, 5.6, 7.0, 7.9], "optB88-vdW": [-0.68, 0.9, 5.9, 7.2, 8.2], "RPBE": [-0.61, 0.92, 5.7, 7.1, 8.0], "bonds_at_the_saddle": "N–H 1.53 Å", "log10_prefactor": 15.1}, {"step": "N2H4* → N2H4(g)", "rev-vdW-DF2": [1.74, 1.74, -0.6, 2.4, 4.5], "r²SCAN+rVV10": [1.91, 1.91, -2.5, 0.9, 3.2], "optB88-vdW": [1.68, 1.68, 0.0, 2.9, 5.0], "RPBE": [0.78, 0.78, 9.5, 10.8, 11.7], "log10_prefactor": 17.7}], "tmm*": [{"step": "tmm* → CH2C(CH)CH2* + H*", "rev-vdW-DF2": [0.2, 0.77, 6.4, 7.6, 8.4], "r²SCAN+rVV10": [0.14, 0.75, 6.6, 7.7, 8.5], "optB88-vdW": [0.34, 0.91, 5.0, 6.4, 7.4], "RPBE": [0.33, 0.88, 5.2, 6.6, 7.6], "bonds_at_the_saddle": "C–H 1.60 Å", "log10_prefactor": 14.4}], "C6H6*": [{"step": "C6H6* → cyclo[CCHCHCHCHCH]* + H*", "rev-vdW-DF2": [0.28, 0.84, 5.3, 6.6, 7.6], "r²SCAN+rVV10": [0.26, 0.86, 5.0, 6.4, 7.4], "optB88-vdW": [0.35, 0.9, 4.6, 6.1, 7.1], "RPBE": [0.34, 0.89, 4.7, 6.2, 7.2], "bonds_at_the_saddle": "C–H 1.66 Å", "log10_prefactor": 14.0}, {"step": "C6H6* → C6H6(g)", "values": "as above"}]}, "the_precursor_alone": {"about": "One dose and purge of the precursor on the clean face at 400 °C, in rev-vdW-DF2's simulation.", "gases_given_off_less_taken_up_per_nm2": {"H2(g)": 7.4, "Ru(C6H6)(tmm)(g)": -2.1, "C6H6(g)": 0.92}, "left_on_each_nm2": {"CCHC*": 5.3}, "one_of_its_routes": "Ru(C6H6)(tmm)(g) → Ru(s) + C6H6(g) + 4/3 CCHC* + 7/3 H2(g)", "steps": [{"step": "Ru(C6H6)(tmm)(g) → Ru(C6H6)(tmm)*", "values": "as above"}, {"step": "Ru(C6H6)(tmm)* → Ru(CH2C(CH)CH2)(C6H6)* + H*", "values": "as above"}, {"step": "Ru(CH2C(CH)CH2)(C6H6)* → Ru(C6H6)* + CH2C(CH)CH2*", "values": "as above"}, {"step": "Ru(C6H6)* → Ru* + C6H6*", "values": "as above"}, {"step": "C6H6* → C6H6(g)", "values": "as above"}, {"step": "CH2C(CH)CH2* → CH2C(C)CH2* + H*", "values": "as above"}, {"step": "CH2C(C)CH2* → CH2C(C)CH* + H*", "values": "as above"}, {"step": "CH2C(C)CH* → CH2CC* + CH*", "times": "1/3", "values": "as above"}, {"step": "CH2C(C)CH* → CH2C(C)C* + H*", "times": "2/3", "values": "as above"}, {"step": "CH2C(C)C* → CH2CC* + C*", "times": "2/3", "values": "as above"}, {"step": "CH2CC* → CH2C* + C*", "values": "as above"}, {"step": "CH2C* → CHC* + H*", "values": "as above"}, {"step": "CH* + C* → CHC*", "times": "1/3", "values": "as above"}, {"step": "CHC* + C* → CCHC*", "times": "4/3", "values": "as above"}, {"step": "2 H* → H2*, with no saddle by assumption", "times": "7/3", "values": "as above"}, {"step": "H2* → H2(g)", "times": "7/3", "values": "as above"}, {"step": "Ru* → Ru(s)", "values": "as above"}]}, "by_thermodynamics": {"about": "Each reactant's most favourable overall reaction by itself or with the film, whatever its rate, among the calculated solids and this network's gases, by rev-vdW-DF2's free energy at 300 °C.", "Ru(C6H6)(tmm)": {"reaction": "Ru(C6H6)(tmm)(g) → Ru(s) + 7 C(s) + 3 CH4(g)", "electronic energy, and free energy at 200, 300 and 400 °C with each gas at 1 bar, in eV": {"rev-vdW-DF2": [-5.36, -6.56, -6.78, -6.99], "r²SCAN+rVV10": [-5.51, -6.7, -6.93, -7.14], "optB88-vdW": [-5.46, -6.66, -6.89, -7.1], "RPBE": [-4.43, -5.63, -5.85, -6.06]}, "agreement": "The functionals agree on the sign at 300 °C, where they differ by up to 1.08 eV, or 16% of its mean size."}, "N2H4": {"reaction": "N2H4(g) → 2 H2(g) + N2(g)", "electronic energy, and free energy at 200, 300 and 400 °C with each gas at 1 bar, in eV": {"rev-vdW-DF2": [-0.21, -1.88, -2.13, -2.38], "r²SCAN+rVV10": [-0.06, -1.73, -1.98, -2.23], "optB88-vdW": [-0.34, -2.0, -2.25, -2.51], "RPBE": [-0.4, -2.07, -2.32, -2.57]}, "agreement": "The functionals agree on the sign at 300 °C, where they differ by up to 0.34 eV, or 16% of its mean size."}}, "decomposition_in_the_gas": {"method": "Single points in Gaussian bases in our DFT code, on PBE0-D3(BJ) structures, for the single steps that a search with the learned potential OrbMol-v2 found likeliest. Saddles have transition-state theory's rates, and bonds that break without one a ceiling, from rejoining at every collision. The rates are for 10 Pa of the vapour in 100 Pa of N2, and are forward ones alone, so less is lost where the products rejoin. Surfaces, chains and routes of several steps aren't counted, and can be far faster. Against 5 measured rates of silanes' and aluminium alkyls' eliminations at high pressure, the rates were off by a mean factor of 18.1 in ωB97M-V, 19.8 in PBE0-D3(BJ) and 86.0 in r²SCAN-D4. As free-energy barriers, in ωB97M-V, 8 differences between them of over 0.2 eV (0.68 on average) were 29% off, and 100% had the right sign. So ωB97M-V missed our pass mark (tenfold, with differences under 50% off and 85% right in sign). No transition metal's rate was checked, nor the slowing at low pressure. These rates aren't in the simulation.", "Ru(C6H6)(tmm)": {"fastest_at_400_°C": "Ru(C6H6)(tmm) → Ru(tmm) + C6H6", "doubts": ["Some of these results are doubtful; see the notes after them."], "log10 of a ceiling on the calculated channels' forward rate per second at 200, 300 and 400 °C": {"ωB97M-V": [-11.8, -6.5, -2.8], "PBE0-D3(BJ)": [-12.4, -7.0, -3.2], "r²SCAN-D4": [-13.9, -8.2, -4.2], "ωB97M(2)": [-18.7, -12.2, -7.6], "CCSD(T)": [-16.1, -10.0, -5.8]}, "notes_on_the_results": {"doubts": ["ωB97M-V's energy of Ru(C6H6)(tmm) → Ru(tmm) + C6H6 is 39 kJ/mol below CCSD(T)'s 324 (both electronic), so the main value is unsure.", "The energy of Ru(C6H6)(tmm) → Ru(tmm) + C6H6 by ωB97M(2) lies 44 kJ/mol outside the other functionals' 285 to 304 (all electronic). Either side may be wrong."]}}, "N2H4": {"fastest_at_400_°C": "N2H4 → 2 NH2", "doubts": ["The total lacks N2H4 → NHNH + H2, which has no rate but may be faster."], "log10 of a ceiling on the calculated channels' forward rate per second at 200, 300 and 400 °C": {"ωB97M-V": [-16.7, -11.6, -8.0], "PBE0-D3(BJ)": [-16.1, -11.1, -7.6], "r²SCAN-D4": [-13.5, -9.0, -5.9], "ωB97M(2)": [-16.8, -11.7, -8.1], "CCSD(T)": [-15.6, -10.7, -7.3]}}}}, "simulated_growth": {"about": "Simulated every 25 °C. Growth is the metal's atoms a nm² in the last cycle, and counts from 0.15. It's unlimited, as in chemical vapour deposition, if it's over 30 or if a dose of the precursor by itself still deposits over a quarter as much after 200 to 1,900 s of it, on the shared steps, which lack any traps or routes that this cycle's add. That deposit may then still be changing, by tenfold or more. What one reactant deposits otherwise is named at about that share, and etching is a net loss of the metal. Such rates assume an endless supply of gas. Self-limited growth needn't be saturated, since the cycle may clear the residues that stop a reactant by itself. A window is where growth is self-limited, the metal's share of the deposit is within 9 at.% of the film's, the precursor doesn't go on depositing with its residues, and no foreign solid is named. One is named only if it's favoured at the end of every dose (in unlimited growth, of the precursor's), among the elements and the incomplete set of compounds, nearly all binary, that were calculated. The face also has to hold over one atom a nm² of each of its foreign elements, even if only in whole ligands, so a solid may be favoured within a window too. Of several, the one that gains most for each of its atoms is named, though another may be more stable. All four functionals put every checked deposition from a halide, a carbonyl or RuO4 too far uphill, by about half of its enthalpy's mean size, so a lack of growth, or etching, may be false even where they agree.", "doubt": "The precursor's carbon has no sink in the model's main runs, so any that stays shuts the face, and limits the growth by assumption. A lack of deposition by the precursor alone, or a window's upper end, is therefore no sign that it's stable. In the other limit, if its carbon can also become graphite with no barrier, which may be too easy, the precursor alone first goes on depositing at 275 °C in rev-vdW-DF2. Only bare C atoms and chains become graphite, so any other fragments can jam the face, and delay that by over 100 K. Whether rev-vdW-DF2 has a window rests on which adsorbates are assumed to crowd each other.", "rev-vdW-DF2": {"outcomes": {"50 to 300 °C": "no growth of Ru, with solid C favoured", "325 to 650 °C": "self-limited growth"}, "°C": [100, 150, 200, 250, 300, 350, 400], "Ru in a cycle": [0, 0, 0, 0, 0.12, 3.6, 3.3], "Ru from the precursor alone, with no sink for its carbon": [0, 0, 0, 0, 0, 0, 0], "Ru from the precursor alone, if its residues can form solids, and its carbon graphite, with no barrier": [0, 0, 0.0085, 0, 5.3, 26, 970], "C left in broken ligands by its first dose": [14, 14, 14, 15, 15, 16, 16], "at_300_°C_where_the_cycles_give_no_growth": {"left_on_each_nm2": {"N*": 7.7, "CCHC*": 5.0, "C*": 0.094, "CN*": 0.079}, "most_limiting_step": "C* + N* → CN*, in the dose and purge of N2H4. Its barrier on the bare face is 2.32 eV. Made ten times faster both ways, it raises the growth a few cycles later from 0.12 to 3.7, the most of 31 tried that pile up no residue. Over the last 20 of 200 more cycles the mean growth is 3.7 with that haste, and 0.12 without."}}, "r²SCAN+rVV10": {"outcomes": {"50 to 300 °C": "no growth of Ru, with solid C favoured", "325 to 350 °C": "self-limited growth, with solid C favoured", "375 to 650 °C": "self-limited growth"}, "°C": [100, 150, 200, 250, 300, 350, 400], "Ru in a cycle": [0, 0, 0, 0, 0.089, 2.0, 3.7], "Ru from the precursor alone, with no sink for its carbon": [0, 0, 0, 0, 0, 0, 0], "Ru from the precursor alone, if its residues can form solids, and its carbon graphite, with no barrier": [0, 0, 0, 2.9, 4.7, 5.8, 29], "C left in broken ligands by its first dose": [13, 12, 12, 14, 15, 15, 16], "at_300_°C_where_the_cycles_give_no_growth": {"left_on_each_nm2": {"N*": 8.1, "CCHC*": 4.9, "NH*": 0.21, "CN*": 0.14}, "most_limiting_step": "C* + N* → CN*, in the dose and purge of N2H4. Its barrier on the bare face is 2.52 eV. Made ten times faster both ways, it raises the growth a few cycles later from 0.089 to 0.54, the most of 27 tried that pile up no residue. Over the last 20 of 200 more cycles the mean growth is 0.54 with that haste, and 0.089 without."}}, "optB88-vdW": {"outcomes": {"50 to 275 °C": "no growth of Ru, with solid C favoured", "300 °C": "self-limited growth, with solid C favoured", "325 to 650 °C": "self-limited growth"}, "°C": [100, 150, 200, 250, 300, 350, 400], "Ru in a cycle": [0, 0, 0, 0, 3.4, 3.4, 3.0], "Ru from the precursor alone, with no sink for its carbon": [0, 0, 0, 0, 0, 0, 0], "Ru from the precursor alone, if its residues can form solids, and its carbon graphite, with no barrier": [0, 0, 0, 0, 5.0, 80, 2200], "C left in broken ligands by its first dose": [15, 14, 15, 15, 15, 16, 16], "at_275_°C_where_the_cycles_give_no_growth": {"left_on_each_nm2": {"N*": 7.9, "CCHC*": 4.6, "CCHCHCCHC*": 0.2, "CH2CC*": 0.15}, "most_limiting_step": "C* + N* → CN*, in the dose and purge of N2H4. Its barrier on the bare face is 2.32 eV. Made ten times faster both ways, it raises the growth a few cycles later from 0.015 to 2.4, the most of 32 tried that pile up no residue. Over the last 20 of 200 more cycles the mean growth is 2.4 with that haste, and 0.015 without."}}, "RPBE": {"outcomes": {"50 to 650 °C": "no growth of Ru"}, "°C": [100, 150, 200, 250, 300, 350, 400], "Ru in a cycle": [0, 0, 0, 0, 0, 0, 0], "Ru from the precursor alone, with no sink for its carbon": [0, 0, 0, 0, 0, 0, 0], "Ru from the precursor alone, if its residues can form solids, and its carbon graphite, with no barrier": [0, 0, 0, 0, 0, 0, 0], "C left in broken ligands by its first dose": [0, 0, 0, 0, 0.012, 0.025, 0.049], "at_400_°C_where_the_cycles_give_no_growth": {"left_on_each_nm2": {"N*": 6.0}, "most_limiting_step": "Ru(C6H6)(tmm)* → Ru(CH2C(CH)CH2)(C6H6)* + H*, in the dose and purge of Ru(C6H6)(tmm). Its barrier on the bare face is 0.40 eV. Made ten times faster both ways, it raises the growth a few cycles later from 0.005 to 0.046, the most of 35 tried that pile up no residue. Over the last 20 of 200 more cycles the mean growth is 0.046 with that haste, and 0.005 without."}}, "rev-vdW-DF2, if every adsorbate crowds every other": {"50 to 350 °C": "no growth of Ru, with solid C favoured", "375 to 400 °C": "no growth of Ru", "425 to 475 °C": "self-limited growth, with solid C favoured", "500 to 650 °C": "self-limited growth"}}, "one_simulated_cycle": {"about": "Cycle 3 of rev-vdW-DF2's simulation at 375 °C, on each nm². Only the largest amounts are given.", "doses": [{"dose": "Ru(C6H6)(tmm)", "gases_given_off_less_taken_up": {"H2(g)": 6.8, "HCN(g)": 4.6, "Ru(C6H6)(tmm)(g)": -3.5, "C6H6(g)": 3.2, "N2(g)": 0.068}, "left_after_its_purge": {"N*": 6.1, "CCHC*": 4.6, "C2*": 0.32, "CN*": 0.29, "C*": 0.15}}, {"dose": "N2H4", "gases_given_off_less_taken_up": {"H2(g)": 160, "N2H4(g)": -84, "N2(g)": 69, "HCN(g)": 11, "NHNH(g)": 7.8}, "left_after_its_purge": {"N*": 7.3, "CN*": 3.8}}]}, "simulated_window_up_to_400_°C": {"rev-vdW-DF2": "325 to 400 °C", "r²SCAN+rVV10": "375 to 400 °C", "optB88-vdW": "325 to 400 °C", "RPBE": "none", "agreement": "The functionals disagree on whether there is one.", "rev-vdW-DF2, if every adsorbate crowds every other": "none", "what the precursor's own deposition leaves of each window if its carbon can also become graphite with no barrier": {"rev-vdW-DF2": "none", "r²SCAN+rVV10": "none", "optB88-vdW": "none"}, "caveat": "Within rev-vdW-DF2's window, a long dose of the precursor by itself favours solid C. It might go on decomposing on that solid, which the model can't show, so a real window may end far lower.", "solids_within_a_cycle": "At 375 °C rev-vdW-DF2 favours solid C after Ru(C6H6)(tmm), by 0.79 eV an atom. The model keeps such atoms on top, for another dose to remove, so a real film may be less pure, or that solid.", "self-limited growth, without the window's other conditions": {"rev-vdW-DF2": "325 to 400 °C", "r²SCAN+rVV10": "325 to 400 °C", "optB88-vdW": "300 to 400 °C", "RPBE": "none"}}}